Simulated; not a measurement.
{"series": "Ta(N(CH3)2)5* + H* → Ta(N(CH3)2)4* + HN(CH3)2*, on the clean faces of conductors", "what_changes": "the face", "about": "These values are gathered from the members' own records, and the series may have further members that aren't given here. A pair of members is compared in the methods that have both. The methods disagree on it if two put it in opposite orders, each by more than any stated margin, and it's otherwise too close to tell if one is within that margin. Signs are counted likewise. A percentage is null where the mean size is within the margin. Agreement between methods doesn't show that they're right.", "quantities": [{"quantity": "the reaction's energy, in eV", "methods_and_checks": ["Plane-wave PAW DFT. rev-vdW-DF2 made the structures and vibrations, from starts that learned potentials proposed, and r²SCAN+rVV10, optB88-vdW and RPBE are single points on those structures. optB88-vdW is close kin to rev-vdW-DF2, so their agreement shows little, and RPBE has no dispersion, so it binds large fragments too weakly. A star marks what is adsorbed. Each fragment is alone in its cell on a clean face, where a film that grows is crowded and rough. Energies are electronic, with no zero-point energy unless they say so. Against 9 binding energies of H, O and small molecules on Ru, Rh and Ir, derived from measurements, the mean absolute error was 0.33 eV (29% of the mean size) in rev-vdW-DF2, 0.49 (43%) in r²SCAN+rVV10, 0.33 (29%) in optB88-vdW and 0.29 (25%) in RPBE. In rev-vdW-DF2, all of them were too strong. RPBE's error is mostly that of NH₃ and two alkanes, which it binds too weakly or not at all. In rev-vdW-DF2, 7 differences between them of over 0.2 eV (0.61 on average) were 25% off, and 100% had the right sign. So rev-vdW-DF2 missed our pass mark (0.2 eV and 25%, with differences under 50% off and 85% right in sign). Trends between faces are barely tested. No measured case had a halogen, a precursor or a large ligand, or was on Mo or a compound. In all 26 whole reactions that were checked against tabulated enthalpies (of metal halides, carbonyls and RuO₄), all four methods put the way from the gaseous precursor to the film too far uphill, by a mean 1.6 to 1.9 eV a molecule (47% to 57% of the mean size). Their spread doesn't show this error, and how it's shared among the steps is unknown."], "members": [{"member": "Al₃Ta(110)", "note": "Ta(N(CH3)2)5* is taken as it lands from the gas, with no full bond from its Ta to the slab. A form with one may be much lower, and may be the one in which it lands on another face.", "rev-vdW-DF2": -1.88, "r²SCAN+rVV10": -2.12, "optB88-vdW": -1.68, "RPBE": -0.79}, {"member": "TaSi₂(10-12)", "note": "Ta(N(CH3)2)5* is taken as it lands from the gas, with no full bond from its Ta to the slab. A form with one may be much lower, and may be the one in which it lands on another face.", "rev-vdW-DF2": -1.6, "r²SCAN+rVV10": -1.84, "optB88-vdW": -1.39, "RPBE": -0.94}, {"member": "ε-TaN(10-11)", "rev-vdW-DF2": -1.59, "r²SCAN+rVV10": -1.6, "optB88-vdW": -1.63, "RPBE": -2.1}]}, {"quantity": "the barrier, as the rise from the reactants to the highest of them, the top and the products, in eV"}]}